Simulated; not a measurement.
{"title": "A matched pair for the selective deposition of Mo: MoCl₅, with MeSH as the inhibitor, on Mo(110) and on Si₃N₄", "precursor": "MoCl₅ [molybdenum pentachloride]", "inhibitor": "MeSH [methanethiol]", "co-reactant": "H₂ [hydrogen]", "series": ["Selective deposition: MoCl₅ [molybdenum pentachloride], after each inhibitor, on two surfaces. The first is bare Mo(110), and the second is amorphous Si₃N₄ with 4.3 NH₂ and 4.3 NH per nm²"], "method": "Plane-wave PAW DFT, on periodic slabs. Learned potentials quenched any glass and proposed the poses and paths, and r²SCAN+rVV10 refined the lowest, so it gives the structures, bond lengths and charges. The other functionals' energies are single points on those structures, with hybrids only where the slab has a gap. A lower pose or path may exist, and only a few sorts of first reaction were searched. On a layer those were up to three sorts at what is left of the surface, and one attack on the inhibitor.", "known_errors": "Such calculations failed our test of whether they predict a measured selectivity. A kinetic rule, which we fixed beforehand, turned their energies into a call of growth on one surface, on the other, or with no selectivity. It was right for 22 of 50 published cases (44%), where always saying “no selectivity” is right for 25. Of the 25 selective cases it got 6 and had 3 backwards, and it called 9 of the other 25 selective. Where all the functionals agreed it was right for 19 of 38. On 24 further cases it got 11, as does that same guess. This tests the slabs, the energies and that rule together, and says nothing of any one energy's accuracy. The simpler comparisons of rates that are given here weren't tested themselves, and neither they nor the methods' agreement should be read as a forecast of whether or where a film grows. Each surface is one small, ideal patch, which is taken to stay as it is. A rate is that of the most reactive site that was found, however scarce, so a face with few such sites can seem as reactive as one with many. Steps, grain boundaries, dirt, later reactions, the precursor's decomposition in the gas and the growth of nuclei are left out, so a ratio of first steps' rates isn't a film's selectivity. This method's transition states missed our check against measurements: r²SCAN+rVV10 put 18 of 19, mostly of small molecules on silicon and metals, lower against the gas than experiments do, and was off by 0.38 eV on average (76% of their mean size, or 3.7 decades in a rate at 250 °C), and rev-vdW-DF2 by 0.30 eV (59%). A second check judged r²SCAN+rVV10's mean errors by pass marks that we fixed beforehand. Its measurements are mostly of small molecules, and its desorptions mostly of weakly bound ones, near 200 K. The 55 free-energy barriers to desorption from metals were 22% off, mostly too high, which passes, but is no better than guessing one value for all (rev-vdW-DF2 was 30% off, mostly too low, and misses). Without Au and Ag r²SCAN+rVV10's error is 32%, which would miss. The 31 on bare oxides and graphite were 18% off, which passes (rev-vdW-DF2 was 29% off, and misses). The 20 prefactors of desorption were 1.5 decades off, mostly too high, which only just passes, but is no better than guessing one value for all. The 16 free-energy barriers to a first reaction on metals were 26% off, mostly too low, which misses (rev-vdW-DF2 was 26% off, mostly too low, and misses). The 14 free-energy barriers to a layer's decomposition on metals were 51% off, mostly too high, which misses, and is no better than guessing one value for all (rev-vdW-DF2 was 50% off, and misses). The worst was four times too high, in a perfect layer that left its fragments no free site, and 3 more layers gave no value. The 10 chances that a precursor reacts at a collision were 4.2 decades off, too high in 8, which misses, and is no better than guessing one value for all (rev-vdW-DF2 was 4.0 decades off, too high in 8, and misses). About half of those references are our estimates from the dose that saturates a face, whereas the calculation is for its best site. The 12 chances that H₂ or CH₄ reacts at a collision with a metal were 1.6 decades off, too high in 12, which passes (rev-vdW-DF2 was 1.0 decades off, too high in 10, and passes). The 43 full layers' densities were 27% off, which misses. On metals the outcome was right for 42 of 43 molecules that react on heating, and 18 of 27 that leave whole, which misses. Another 5 of its slowest cases hadn't ended. No rate was checked for a precursor of Mo, Ru or Hf, on a native oxide, or for any precursor on a layer. The Si₃N₄ slab isn't in its lowest form. The values here count from the slab as it was prepared, unless they say otherwise.", "definitions": "Energies are electronic ones, in eV, with no zero-point term. A binding energy, a top and a reaction energy count from the surface and the molecule apart, and are negative where they lie lower. A reaction's top is its highest saddle, or what stands in for one, and its products may lie higher still. Its barrier is that top above the whole molecule's bound state, as it's given. No barrier was searched between that state and the gas or a path's start, so the desorption barrier is taken as the binding's size. A reaction's values are those of the site where its path was followed, and its product may lie lower at another. A table of the fastest reaction's rates takes each method's own fastest at each temperature. But on a layer each reaction's way in from the gas was followed too, and gives the top where it's the harder step. A layer's loss counts from the intact layer, with any co-reactant apart. It's that of one of the better-held molecules, so a weaker one may go sooner, and the last ones later. A method that has no value for it is given r²SCAN+rVV10's in the fates. Those and the uptakes are a freshly dosed layer's, before any co-reactant. A star marks what is bound to the surface, and ·H a molecule or ligand that has taken up a hydrogen.", "rates": {"about": "Rates are by transition-state theory, from each named method's energies on r²SCAN+rVV10's structures, with a value for each temperature. The spread is the range of the methods' logarithms. rev-vdW-DF2 and optB88-vdW are close kin, so their agreement shows little. Gases are ideal, with their translation, rigid rotation, symmetry number and spin. Calculated vibrations are r²SCAN+rVV10's harmonic ones, of the whole molecule and of the surface's light atoms that it engages. A small imaginary one counts as real, and any under 50 cm⁻¹ is raised to that. Vibrations from the clean face are r²SCAN+rVV10's harmonic ones for the same sort of state without the inhibitor, so they leave out any entropy that crowding takes. Estimated vibrations come from a rule of ours, which turns a gas's rigid motions into soft vibrations and is fitted to calculated ones, so their prefactors are only typical ones. On 919 calculated states, most of them outside that fit, it misses the free energy's thermal part by 12% on average (about 13-fold in a rate at 280 °C), and by far more with bulky ligands, so it's shifted to match a like calculated state where there is one. Every site is taken to cover 0.2 nm², to match the calculated one, to ignore its neighbours and to trap each molecule that strikes it while it's empty. Desorption follows from that by detailed balance. “At once” marks a constant over kT/h, about 10¹³ s⁻¹, where this theory fails and no spread is given. A reaction's rate is how fast an unreacted site is converted for good, if that were its only reaction. A product can fall back until its by-product leaves, or until a further step uses it up, which is assumed to take a second. Only the time that a site spends unreacted is counted, so a rate can exceed that step's. A reaction with no barrier, whose product lies below the bound molecule, is taken straight from the gas, with no wait as that molecule, so its rate is an upper limit. A layer's group that leaves as a molecule counts as lost only once it's in the gas. An H atom that splits off an arriving molecule on a metal is assumed not to return. The rate includes the wait for a molecule, so it can't exceed the collisions, and methods that all reach that limit may still differ on the barrier. Tunnelling, other conformers and a weakly bound molecule's free gliding are left out, so the spread isn't the whole error. These are single steps on an ideal face, and not rates of growth.", "celsius": [250, 400, 550], "pressures_Pa": {"inhibitor": 100, "co-reactant": 100}}, "surfaces": {"Mo(110)": {"is": "bare Mo(110)", "work_function_eV": {"r²SCAN+rVV10": 4.74}}, "Si₃N₄": {"is": "amorphous Si₃N₄ with 4.3 NH₂ and 4.3 NH per nm²", "note": "This is one patch of 1.2 nm² of one glass, whose sites differ from each other and from other patches'. Its top has tetrahedra that share an edge, which may be unusually reactive.", "slab's_band_edges_from_the_vacuum_eV": {"r²SCAN+rVV10": {"highest_filled": -4.53, "lowest_empty": -0.76}, "HSE06-D3(BJ)": {"highest_filled": -5.15, "lowest_empty": -0.75}}}}, "precursor_on_the_clean_surfaces": {"Mo(110)": {"doubts": ["Some of these results are doubtful; see the notes after them."], "whole_molecule": {"held_by": "4 bonds between its Mo and the face's Mo and 8 bonds between its Cl and the face's Mo", "shortest_distances_Å": {"its Mo to the face's Mo": 2.58, "its Cl to the face's Mo": 2.41}, "its_most_stretched_bond": "Mo–Cl, by 16%", "bader_charge_of_the_bound_molecule_e": -1.8, "binding_energy_eV": {"r²SCAN+rVV10": -6.78, "rev-vdW-DF2": -6.31, "optB88-vdW": -6.23, "spread": "0.55 eV (8%)"}, "vibrations": "calculated", "desorption": {"log10_prefactor_per_second_at_400_C": 17.4, "log10_rate_constant_per_second": {"r²SCAN+rVV10": [-46.6, -32.3, -23.3], "rev-vdW-DF2": [-42.0, -28.8, -20.4], "optB88-vdW": [-41.3, -28.2, -19.9], "spread": [5.3, 4.1, 3.4]}}}, "fastest_reaction_by_r²SCAN+rVV10_at_400_C": {"equation": "MoCl₅ → MoCl₄* + Cl*", "doubts": ["Some of these results are doubtful; see the notes after them."], "sort": "scission of its Mo–Cl bond", "bader_charge_of_the_gas's_atoms_at_its_end_e": -2.19, "reaction_energy_eV": {"r²SCAN+rVV10": -7.56, "rev-vdW-DF2": -6.98, "optB88-vdW": -6.85, "spread": "0.71 eV (9%)"}, "vibrations": "calculated", "notes_on_the_results": {"doubts": ["No barrier was found on the path to its product, so its rate is an upper limit."]}}, "notes_on_the_results": {"doubts": ["The search for poses also met a reacted state (MoCl₅ → MoCl₃* + Cl* + Cl*) at about -7.7 eV in r²SCAN+rVV10, below the bound molecule and every product on the surface that is given. No path to it is given, so the molecule may be held more firmly than these values and rates suggest."]}}, "Si₃N₄": {"cell": "1.16 nm², 105 atoms before the gas, 1×1 k-points and 510 eV", "doubts": ["Some of these results are doubtful; see the notes after them."], "whole_molecule": {"held_by": "1 bond between its Mo and the face's N and 2 hydrogen bonds between its Cl and the face's H", "shortest_distances_Å": {"its Mo to the face's N": 1.88, "its Cl to the face's H": 2.08}, "its_most_stretched_bond": "Mo–Cl, by 10%", "bader_charge_of_the_bound_molecule_e": -0.68, "binding_energy_eV": {"r²SCAN+rVV10": -2.49, "rev-vdW-DF2": -2.27, "optB88-vdW": -2.47, "HSE06-D3(BJ)": -2.83, "spread": "0.56 eV (22%)"}, "vibrations": "calculated", "desorption": {"log10_prefactor_per_second_at_400_C": 18.3, "log10_rate_constant_per_second": {"r²SCAN+rVV10": [-4.3, 0.8, 3.9], "rev-vdW-DF2": [-2.2, 2.4, 5.2], "optB88-vdW": [-4.1, 0.9, 4.1], "HSE06-D3(BJ)": [-7.5, -1.8, 1.9], "spread": [5.3, 4.2, 3.3]}}}, "fastest_reaction_by_r²SCAN+rVV10_at_400_C": {"equation": "N–H* + MoCl₅ → N–MoCl₄* + HCl", "sort": "exchange of its Cl with the face's N–H", "lengths_at_its_top_Å": {"N–H, parting": 3.25, "Mo–Cl, parting": 3.53, "Mo–N, forming": 1.92}, "vibrations": "calculated", "log10_prefactor_per_second_at_400_C": 12.4, "notes_on_the_results": {"doubts": ["At its path's end the HCl has given its proton to another atom, so its desorption energy includes its forming again."]}}, "other_reactions": [{"equation": "MoCl₅ → MoCl₅*, with new covalent bonds", "r²SCAN+rVV10": {"reaction_energy_eV": -1.59}, "notes_on_the_results": {"doubts": ["At 400 °C its product mostly falls back."]}}], "notes_on_the_results": {"doubts": ["One of the face's protons moved to, or well towards, another atom under the bound molecule. The binding includes that, and no barrier to it was searched for."]}}}, "inhibitor_on_the_clean_surfaces": {"Mo(110)": {"whole_molecule": {"held_by": "2 bonds between its S and the face's Mo", "shortest_distances_Å": {"its S to the face's Mo": 2.43}, "bader_charge_of_the_bound_molecule_e": -0.2, "binding_energy_eV": {"r²SCAN+rVV10": -1.8, "rev-vdW-DF2": -1.63, "optB88-vdW": -1.57, "spread": "0.23 eV (13%)"}, "vibrations": "calculated", "desorption": {"log10_prefactor_per_second_at_400_C": 16.9, "log10_rate_constant_per_second": {"r²SCAN+rVV10": [0.8, 4.4, 6.7], "rev-vdW-DF2": [2.4, 5.7, 7.7], "optB88-vdW": [3.0, 6.1, 8.1], "spread": [2.2, 1.7]}}}, "fastest_reaction_by_r²SCAN+rVV10_at_400_C": {"equation": "MeSH → CH₃S* + H*", "doubts": ["Some of these results are doubtful; see the notes after them."], "sort": "a reaction in which its S–H bond parts", "bader_charge_of_the_gas's_atoms_at_its_end_e": -1.07, "vibrations": "calculated", "notes_on_the_results": {"doubts": ["No barrier was found on the path to its product, so its rate is an upper limit."]}}, "other_reactions": [{"equation": "MeSH → SMe* + H*, by S–H scission"}, {"equation": "MeSH → CH₃S* + H*, by C–H scission", "doubts": ["Some of these results are doubtful; see the notes after them."], "notes_on_the_results": {"doubts": ["Its reaction energy is that of a lower form of the product, to which no way was calculated."]}}]}, "Si₃N₄": {"cell": "1.16 nm², 105 atoms before the gas, 1×1 k-points and 510 eV", "whole_molecule": {"held_by": "1 hydrogen bond between its H and the face's N and 1 hydrogen bond between its S and the face's H", "shortest_distances_Å": {"its H to the face's N": 1.98, "its S to the face's H": 2.46}, "bader_charge_of_the_bound_molecule_e": -0.04, "binding_energy_eV": {"r²SCAN+rVV10": -0.61, "rev-vdW-DF2": -0.58, "optB88-vdW": -0.67, "HSE06-D3(BJ)": -0.7, "ωB97M-V": -0.57, "spread": "0.13 eV (21%)"}, "vibrations": "calculated", "desorption": {"log10_prefactor_per_second_at_400_C": 15.7, "log10_rate_constant_per_second": {"r²SCAN+rVV10": [11.0, 12.1, 12.8], "rev-vdW-DF2": [11.4, 12.4, 13.0], "optB88-vdW": [10.5, 11.7, 12.4], "HSE06-D3(BJ)": [10.2, 11.4, 12.2], "ωB97M-V": [11.4, 12.4, 13.0], "spread": [1.2, 1.0, 0.8]}}}, "fastest_reaction_by_r²SCAN+rVV10_at_400_C": {"equation": "NH₂* + MeSH → SMe* + NH₃", "sort": "condensation of its S–H with the face's N–H group", "lengths_at_its_top_Å": {"S–H, parting": 2.28, "H–N, forming": 1.03, "Si–S, forming": 2.82}, "desorption_barrier_of_the_by_product_eV": {"r²SCAN+rVV10": 0.56, "rev-vdW-DF2": 0.53, "optB88-vdW": 0.58, "HSE06-D3(BJ)": 0.58, "ωB97M-V": 0.57, "spread": "0.05 eV (9%)"}, "vibrations": "calculated", "log10_prefactor_per_second_at_400_C": 11.8}, "other_reactions": [{"equation": "MeSH → SMe* + H*, by S–H scission, opening one of the face's Si–N bonds", "notes_on_the_results": {"doubts": ["At 400 °C its product mostly falls back."]}}]}}, "inhibitor_layers": {"Mo(110)": {"form": "a layer of CH₃S from MeSH, held by S–Mo bonds (MeSH → CH₃S* + ½ H₂)", "doubts": ["Some of these results are doubtful; see the notes after them."], "height_Å": 4.2, "bonds_to_the_face": {"S–Mo": {"for_each_molecule": 2.8, "mean_Å": 2.46}}, "share_of_the_face_hidden_from_above": 0.98, "widest_opening_from_above_Å": 0.6, "widest_opening_with_one_missing_Å": 1.2, "energy_of_adding_the_first_eV": {"r²SCAN+rVV10": -2.74, "rev-vdW-DF2": -2.56, "optB88-vdW": -2.5, "spread": "0.24 eV (9%)"}, "loss_by_heat": {"equation": "CH₃S* → CH₃* + S*", "doubts": ["Some of these results are doubtful; see the notes after them."], "reaction_energy_eV": {"r²SCAN+rVV10": -0.16, "rev-vdW-DF2": -0.2, "optB88-vdW": -0.18, "spread": "0.04 eV (25%)"}, "vibrations": "calculated and estimated", "log10_rate_of_crossing_its_top_per_molecule_per_second": {"r²SCAN+rVV10": [6.5, 8.0, 8.9], "rev-vdW-DF2": [7.3, 8.6, 9.4], "optB88-vdW": [7.0, 8.3, 9.2], "spread": [0.8, 0.6, 0.5]}, "notes_on_the_results": {"doubts": ["By r²SCAN+rVV10 at 400 °C its product mostly falls back, so its rate of crossing is an upper limit on its decomposing by this path.", "In CH₃S* → CH₃* + S* nothing was followed to the gas. Its products lie where the path ended, which may be far above their lowest places. So the molecule may decompose nearly as fast as it crosses that top."]}}, "loss_by_H₂": {"equation": "CH₃S* + H₂ → MeSH + H*", "doubts": ["Some of these results are doubtful; see the notes after them."], "reaction_energy_with_the_by_product_in_the_gas_eV": {"r²SCAN+rVV10": 1.38, "rev-vdW-DF2": 1.26, "optB88-vdW": 1.24, "spread": "0.14 eV (10%)"}, "the_same_with_the_product_settled_to_a_lower_form_which_the_rates_do_not_use_eV": {"r²SCAN+rVV10": 0.88, "rev-vdW-DF2": 0.77, "optB88-vdW": 0.75, "spread": "0.13 eV (15%)"}, "vibrations": "calculated", "log10_rate_per_molecule_per_second": {"r²SCAN+rVV10": [-6.2, -4.1, -2.8], "rev-vdW-DF2": [-6.5, -4.3, -3.0], "optB88-vdW": [-7.0, -4.8, -3.3], "spread": [0.8, 0.7, 0.5]}, "notes_on_the_results": {"doubts": ["The layer is crowded, in that its weakest molecule gains 1.2 eV less than a lone one in r²SCAN+rVV10. Any one molecule's loss can relieve that, so a fast loss may only thin the layer."]}}, "notes_on_the_results": {"doubts": ["The program warned of the cell with 7 molecules (density in vacuum).", "The program warned of the cell with 8 molecules (density in vacuum).", "The program warned of the cell with 10 molecules (density in vacuum).", "The program warned of the cell with 11 molecules (density in vacuum).", "The program warned of the cell with 12 molecules (density in vacuum).", "The program warned of the cell with 13 molecules (density in vacuum).", "The program warned of the layer with a hole (density in vacuum)."]}}, "Si₃N₄": {"form": "a layer of CH₃S from MeSH, held by S–Si bonds, in place of some of the face's NH₂ (MeSH + NH₂* → CH₃S* + NH₃)", "molecules_in_the_cell": 4, "molecules_per_nm2": 3.4, "height_Å": 2.1, "bonds_to_the_face": {"S–Si": {"for_each_molecule": 1.0, "mean_Å": 2.16}}, "share_of_the_face_hidden_from_above": 0.61, "widest_opening_from_above_Å": 3.7, "widest_opening_with_one_missing_Å": 5.1, "face's_protons_left_in_the_cell": {"N–H": 7}, "energy_of_adding_the_first_eV": {"r²SCAN+rVV10": -0.2, "rev-vdW-DF2": -0.24, "optB88-vdW": -0.26, "HSE06-D3(BJ)": -0.36, "ωB97M-V": -0.22, "spread": "0.16 eV (80%)"}, "notes_on_the_results": {"doubts": ["By r²SCAN+rVV10 this form wouldn't be taken up in 100 s at 100 Pa and then stay for a second, between 100 and 300 °C, so the layer may not form."]}}}, "precursor_on_a_full_layer": {"Mo(110)": {"note": "These take the layer as given, though r²SCAN+rVV10 doesn't show it to stay at 250 or 400 or 550 °C.", "cell": "1.54 nm², with 148 atoms in the slab and its layer, 2×2 k-points and a cutoff of 510 eV", "doubts": ["Some of these results are doubtful; see the notes after them."], "whole_molecule": {"held_by": "the charge that it has traded with the surface, with no bond or hydrogen bond, going by distances", "shortest_distances_Å": {"its Mo to an inhibitor's H": 2.66}, "height_of_its_Mo_above_the_undisturbed_layer's_highest_heavy_atom_Å": 3.1, "bader_charge_of_the_bound_molecule_e": -0.97, "binding_energy_eV": {"r²SCAN+rVV10": -2.62, "rev-vdW-DF2": -2.05, "optB88-vdW": -2.3, "spread": "0.57 eV (22%)"}, "vibrations": "estimated", "desorption": {"log10_prefactor_per_second_at_400_C": 16.8, "log10_rate_constant_per_second": {"r²SCAN+rVV10": [-7.0, -1.7, 1.7], "rev-vdW-DF2": [2.6, 5.1], "optB88-vdW": [-3.9, 0.7, 3.7]}}}, "note_on_the_rates": "They take the molecule to wait as the bound ion, whose coverage isn't known. An empty site's rate, which is an upper limit, has a log10 of 4.0 at 400 °C in r²SCAN+rVV10.", "other_reactions": [{"equation": "MoCl₅ → MoCl₄* + Cl*", "doubts": ["Some of these results are doubtful; see the notes after them."], "r²SCAN+rVV10": {"reaction_energy_eV": -1.64}, "notes_on_the_results": {"doubts": ["At 400 °C its product mostly falls back.", "Its saddle wasn't followed down to the reactants and the products.", "Its product has a MoCl₄ with no bond to the face or the layer. Whether that would stay wasn't calculated."]}}], "notes_on_the_results": {"doubts": ["The bound precursor is partly or wholly an ion, with no bond to the face or the layer. Such ions repel, so this binding holds only for about one to a cell, and doesn't show that they would fill the sites. No hybrid checked that transfer of charge, which semilocal functionals tend to overstate."]}}, "Si₃N₄": "It wasn't calculated, since this layer isn't shown to stay at any of these temperatures, by any of the methods."}, "precursor_on_a_layer_with_one_molecule_missing": {"Mo(110)": {"note": "These take the layer as given, though r²SCAN+rVV10 doesn't show it to stay at 250 or 400 or 550 °C.", "cell": "1.54 nm², with 143 atoms in the slab and its layer, 2×2 k-points and a cutoff of 510 eV", "doubts": ["Some of these results are doubtful; see the notes after them."], "not_searched": ["No further reaction was searched, since in the learned potential the precursor reacts freely with the face itself."], "whole_molecule": {"held_by": "the charge that it has traded with the surface, with no bond or hydrogen bond, going by distances", "shortest_distances_Å": {"its Cl to the face's Mo": 3.43}, "height_of_its_Mo_above_the_undisturbed_layer's_highest_heavy_atom_Å": 2.0, "bader_charge_of_the_bound_molecule_e": -1.33, "binding_energy_eV": {"r²SCAN+rVV10": -2.75, "rev-vdW-DF2": -2.06, "optB88-vdW": -2.31, "spread": "0.69 eV (25%)"}, "vibrations": "estimated", "desorption": {"log10_prefactor_per_second_at_400_C": 16.8, "log10_rate_constant_per_second": {"r²SCAN+rVV10": [-8.3, -2.7, 0.9], "rev-vdW-DF2": [2.5, 5.1], "optB88-vdW": [-4.1, 0.6, 3.5]}}}, "note_on_the_rates": "They take the molecule to wait as the bound ion, whose coverage isn't known. An empty site's rate, which is an upper limit, has a log10 of 0.2 at 400 °C in r²SCAN+rVV10.", "notes_on_the_results": {"doubts": ["The bound precursor is partly or wholly an ion, with no bond to the face or the layer. Such ions repel, so this binding holds only for about one to a cell, and doesn't show that they would fill the sites. No hybrid checked that transfer of charge, which semilocal functionals tend to overstate."]}}, "Si₃N₄": "It wasn't calculated, since this layer isn't shown to stay at any of these temperatures, by any of the methods."}, "comparison": {"about": "These are calculated steps on ideal slabs, and no forecast of whether or where a film grows, even where the methods agree. A rule that we built on such steps called 22 of 50 published cases of selective deposition rightly (44%), where always saying “no selectivity” gets 25. What follows comes from the same states as the rates above. The precursor's uptake is how often an empty site gains it for at least a second. Where the bound molecule stays that long, every collision is assumed to count, less any that a calculated saddle before that state turns back. Otherwise it's the collisions times the chance of its likeliest reaction that leaves its central atom there. It has a range where a product can fall back or carry that atom off, or where the whole molecule, if it ignored its neighbours, would fill most sites but leaves within a second, as the further step that uses that state up takes a second or no time. Where r²SCAN+rVV10 has a by-product leave within that second, its calculated exit is the further step, and gives no range. By our own criterion the inhibitor stays where a lone molecule takes the layer's form within 100 s at 100 Pa, and then can't return to the gas within a second. A form that loses an H to a metal, or an acidic one to a bare metallic nitride's N or a metal's adsorbed O (whose hop to the metal is assumed), stays instead unless it's over 0.2 eV uphill in free energy, with that H adsorbed or gone as H₂ at 0.1 Pa, and always where we lack the H's energy. The layer is then taken to be complete, unless heat removes one of its molecules, or takes one over the top of a scission on a metal (other than a β hydrogen's), within a second, which may only thin it, and the precursor then has no rate. Nor has it where a form that wouldn't last crosses such a top, or loses one of two fragments other than H, sooner than it returns to the gas. Otherwise, where no form stays the surface is taken to be clean, though a few molecules may still break there, and where only another form does, whose layer wasn't calculated, the precursor has no rate. A layer is full by our own cut-off on what a further molecule gains, and a missing molecule's site is as it was before the inhibitor came. Further bonds, cross-links and reactions of a molecule's leftover ligands are left out, and only a few sorts of loss were searched. A form that has given off a by-product is assumed not to return, though on a hydroxylated oxide it might, by taking a neighbouring OH's proton.", "the_inhibitor's_fate": {"Mo(110)": {"r²SCAN+rVV10": ["thins or decomposes", "thins or decomposes", "thins or decomposes"], "rev-vdW-DF2": ["thins or decomposes", "thins or decomposes", "thins or decomposes"], "optB88-vdW": ["thins or decomposes", "thins or decomposes", "thins or decomposes"]}, "Si₃N₄": {"r²SCAN+rVV10": ["reacts too slowly to stay", "reacts too slowly to stay", "reacts too slowly to stay"], "rev-vdW-DF2": ["reacts too slowly to stay", "reacts too slowly to stay", "reacts too slowly to stay"], "optB88-vdW": ["reacts too slowly to stay", "reacts too slowly to stay", "reacts too slowly to stay"], "HSE06-D3(BJ)": ["reacts too slowly to stay", "reacts too slowly to stay", "reacts too slowly to stay"], "ωB97M-V": ["reacts too slowly to stay", "reacts too slowly to stay", "reacts too slowly to stay"]}}, "log10_of_the_precursor's_uptake_on_Mo(110)_over_that_on_Si₃N₄": {"without the inhibitor": {"r²SCAN+rVV10": [0.0, 0.1, 0.5], "rev-vdW-DF2": [0.0, 0.5, "0.4 to 1.4"], "optB88-vdW": [0.0, 0.0]}}, "at_400_C": {"the inhibitor": "By r²SCAN+rVV10, on Mo(110) the inhibitor thins or decomposes, and on Si₃N₄ it reacts too slowly to stay. On Mo(110) heat breaks up a better-held molecule of the layer in very roughly 10^-8 s (CH₃S* → CH₃* + S*, -0.2 eV), though its fragments may rejoin. What that leaves can differ from the calculated gap. On Si₃N₄ the inhibitor would react in about 10^3.7 s, so a longer dose or a slightly lower barrier would leave some of it.", "without the inhibitor": "By r²SCAN+rVV10, on Mo(110) the precursor binds by 6.8 eV and stays, and is assumed to be taken up at every collision, which is an upper limit, as any barrier on its way in is left out. On Si₃N₄ the precursor is taken up by reacting (N–H* + MoCl₅ → N–MoCl₄* + HCl), at about 10^4 s⁻¹. On Si₃N₄ that uptake is an empty site's, but most sites hold the whole molecule, and so react at about 10^2 s⁻¹. Its calculated uptake is within tenfold on the two by all 3 methods. It's over 1 s⁻¹ on both by all 3 methods."}}, "run_times": {"about": "Measured hours of all the calculations that this pair draws on, most of which other records share. A card is a GPU.", "programs": ["dft", "dft", "PET-MAD-S 1.6.0", "simple-dftd3 1.7"], "r²SCAN+rVV10": {"core_hours": 1141.7}, "rev-vdW-DF2": {"core_hours": 142.6}, "optB88-vdW": {"core_hours": 116.92}, "HSE06-D3(BJ)": {"core_hours": 11.9, "card_hours": 0.11}, "ωB97M-V": {"core_hours": 23.79, "card_hours": 0.07}, "searches, and other runs": {"core_hours": 388.75, "card_hours": 0.25}}}